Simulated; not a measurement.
{"formula": "La12Ni6Au", "space_group": "Im-3", "property": "Mössbauer parameters", "of": {"nucleus": "197Au"}, "method": {"name": "r²SCAN", "program": "dft", "known_error": "In our tests on ten salts, and no alloy, its splittings missed the measured ones by 0.4 mm/s on average, and by as much where they were small."}, "notes": ["The parameters are for atoms at rest. They are calculated with harder PAW data than usual. Velocities are for the γ ray of 77.3 keV.", "The line was fitted to shifts from −1.47 to +2.45 mm/s, so one outside that range may be further off.", "The values leave out spin–orbit coupling."], "structure": {"cell": {"a": 10.099}, "sites": [["La", "24g", 0, 0.1823, 0.3067], ["Ni", "12e", 0.1278, 0, 0.5], ["Au", "2a", 0, 0, 0]], "relaxed_in": "r²SCAN", "starting_structure": "a calculated one from the Alexandria database"}, "values": {"sites": {"Au": {"isomer_shift_mm_per_s": null, "quadrupole_splitting_mm_per_s": 0}}}, "ground_state": {"method": "r²SCAN", "program": "dft", "energy_above_hull_meV_per_atom": 4, "magnetic_order": "none"}, "notes_on_the_results": {"notes": ["At Au the isomer shift comes out as +4.48 mm/s.", "By Löwdin's projections, Au's d orbitals hold 9.63 electrons. These counts move charge from anions to cations, so they compare only between sites with like neighbours, and to about 0.03 electron.", "The isomer shift is against a source in Pt, from the density at the nucleus by a straight line that is fitted to the measured shifts of 12 sites. It misses those by nearly a fifth of their range, so the shift isn't given as a value."]}, "run_times": {"this_property": ["r²SCAN single point with electric field gradients, 2 runs (19 atoms, 800 eV cutoff): 41 s (6×6×6 k-mesh) and 1.7 min (8×8×8 k-mesh) on 16 vCPUs (AMD EPYC).", "r²SCAN single point (19 atoms, 6×6×6 k-mesh): 23 s on 16 vCPUs (Intel Xeon).", "Together these used 44 vCPU-minutes."]}}